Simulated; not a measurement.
{"formula": "La4Ru2Zn3", "space_group": "C2/m", "property": "Mössbauer parameters", "of": {"nucleus": "99Ru"}, "method": {"name": "r²SCAN", "program": "dft", "known_error": "In our tests its isomer shifts missed 11 measured ones by 0.06 mm/s on average, of a range of 1.9."}, "notes": ["The parameters are for atoms at rest. Velocities are for the γ ray of 89.4 keV. The coupling is eQVzz, for the excited level's tabulated quadrupole moment Q of +231 mb (Stone, IAEA, INDC(NDS)-0833, 2021).", "The isomer shift is against Ru metal, from the density at the nucleus by a straight line that is fitted to the measured shifts of 11 sites. Four of those are complex ions, which we calculated in salts of our own choice. We haven't compared this nucleus's calculated couplings with measured ones."], "structure": {"cell": {"a": 16.309, "b": 4.064, "c": 7.477, "beta": 115.84}, "sites": [["La", "4i", 0.2209, 0, 0.1825], ["La", "4i", 0.431, 0, 0.6212], ["Ru", "4i", 0.4156, 0, 0.0565], ["Zn", "2a", 0, 0, 0], ["Zn", "4i", 0.1005, 0, 0.7365]], "relaxed_in": "r²SCAN", "starting_structure": "a calculated one from the Alexandria database"}, "values": {"sites": {"Ru": {"isomer_shift_mm_per_s": -0.16, "quadrupole_coupling_mm_per_s": 1.29, "Vzz_1e21_V_per_m2": 16.7, "asymmetry": 0.58, "Vzz_axis": "towards a neighbouring La"}}}, "ground_state": {"method": "r²SCAN", "program": "dft", "energy_above_hull_meV_per_atom": 80, "magnetic_order": "none"}, "notes_on_the_results": {"notes": ["By Löwdin's projections, Ru's d orbitals hold 7.68 electrons, and dxy + dx²−y² − (dxz + dyz)/2 − dz² is +0.01, with z along the axis of Vzz. These counts move charge from anions to cations, so they compare only between sites with like neighbours, and to about 0.03 electron. A positive imbalance makes Vzz more positive, but uneven p orbitals, which aren't counted, often outweigh it."]}, "run_times": {"this_property": ["r²SCAN single point with electric field gradients, 2 runs (9 atoms): 30 s (1,024 k-points) and 52 s (1,920 k-points) on 16 vCPUs (AMD EPYC).", "r²SCAN single point (9 atoms, 384 k-points): 18 s on 16 vCPUs (AMD EPYC).", "Together these used 27 vCPU-minutes."]}}